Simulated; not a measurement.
{"formula": "Y2Fe2B2C", "space_group": "C2/m", "property": "relaxed structure and formation energy", "method": {"name": "r²SCAN", "program": "dft", "known_error": "On magnetic metals in our tests, it missed measured formation enthalpies by 0.08 eV per atom and volumes by 2% on average. Its competing phases and elements may have used one too. Put on one zero, their energies agreed within 0.13 meV per atom in nine of ten, but about one magnetic run in fifty ended in another state."}, "notes": ["A learned potential took the relaxation's first steps, and DFT finished it. No distortion of lower symmetry was looked for, except any that an order of spins or orbitals brings, so the crystal may be unstable against one.", "The hull is built from a list of measured and predicted phases of these elements, in the same method. Most of those were relaxed by a learned potential and then loosely by DFT, which in a few left the potential's cell as it was.", "In our tests the cohesive energies of 22 transition metals missed by 0.4 eV per atom on average, and a compound carries its elements' errors in proportion.", "The states at the Fermi level are averaged over about 0.1 eV.", "Our list of phases has no other structure of this formula, so none was compared.", "r²SCAN puts the magnetic metals Cr, Fe and Co too low in energy beside many of their compounds, so one that has been made can seem unstable, most of all where that element is among its competing phases. In our tests, the formation energies of CoSb, Co₂P, Zr₂Co, HfCo₂, FeGe, FeSi and Cr₃Si lay about 0.1 to 0.2 eV per atom above measured ones, but those of Pt's alloys with Cr or Fe (CrPt₃, FePt, FePt₃ and Fe₃Pt) lay about as far below."], "caution": "Some of these results are doubtful; see the notes after them.", "values": {"formation_energy_eV_per_atom": -0.387, "energy_above_hull_meV_per_atom": 45, "cohesive_energy_eV_per_atom": 5.75, "band_gap_eV": 0.0, "states_at_fermi_level_per_eV_per_atom": 0.32, "unenhanced_sommerfeld_coefficient_mJ_per_K2_per_mol_of_atoms": 0.76, "density_g_per_cm3": 5.74, "volume_Å3_per_atom": 13.35, "magnetic_order": "antiferromagnetic", "kind_of_order_is_decided_in_this_method": true, "net_moment_μB_per_formula_unit": 0.0, "dimensions_of_bonding": 3, "is_polar": false, "nearest_neighbours_Å": {"Fe–C": 1.78, "Fe–B": 1.98, "Y–C": 2.47}, "neighbours": {"Y": "2 C at 2.47 Å (92° apart), 6 B at 2.81 to 3.26 Å, 6 Fe at 2.98 to 3.11 Å and 6 Y at 3.29 to 3.57 Å", "Fe": "1 C at 1.78 Å, 3 B (2 at 1.98 and 1 at 2.04 Å), 2 Fe at 2.62 Å and 6 Y at 2.98 to 3.11 Å", "B": "3 Fe (2 at 1.98 and 1 at 2.04 Å) and 5 Y (1 at 2.81, 2 at 2.95 and 2 at 2.97 Å)", "C": "2 Fe at 1.78 Å (180° apart) and 4 Y at 2.47 Å"}, "lowest_mixture_of_other_formulas": [{"formula": "Y3FeB7", "space_group": "Cmcm", "share_of_atoms": 0.351, "formation_energy_eV_per_atom": -0.601, "structure_is_from": "the Materials Project"}, {"formula": "Y3BC3", "space_group": "Cmcm", "share_of_atoms": 0.308, "formation_energy_eV_per_atom": -0.583, "structure_is_by_analogy": true}, {"formula": "Y2Fe14B", "space_group": "P4_2/mnm", "share_of_atoms": 0.308, "formation_energy_eV_per_atom": -0.089, "structure_is_from": "the Materials Project"}, {"formula": "Y2C", "space_group": "R-3m", "share_of_atoms": 0.032, "formation_energy_eV_per_atom": -0.418, "structure_is_from": "the Materials Project"}], "energy_above_that_mixture_meV_per_atom": 45}, "structure": {"cell": {"a": 10.178, "b": 3.564, "c": 6.401, "beta": 126.37}, "sites": [["Y", "4i", 0.4385, 0, 0.6866], ["Fe", "4i", 0.2029, 0, 0.0931], ["B", "4i", 0.1962, 0, 0.7683], ["C", "2a", 0, 0, 0]], "relaxed_in": "r²SCAN", "before_relaxation": {"source": "a calculated one, made by putting other elements into a structure from the Materials Project or the Crystallography Open Database and relaxing it with the learned potential PET-OMat", "space_group": "C2/m", "cell": {"a": 10.164, "b": 3.569, "c": 6.407, "beta": 126.5}, "sites": [["Y", "4i", 0.4373, 0, 0.6841], ["Fe", "4i", 0.2033, 0, 0.0933], ["B", "4i", 0.1921, 0, 0.7635], ["C", "2a", 0, 0, 0]]}}, "notes_on_the_results": {"notes": ["The formation energy is relative to hcp Y (ferromagnetic in r²SCAN, unlike the real metal; the moments lower it by about 40 meV per atom), ferromagnetic bcc Fe, α-rhombohedral B and graphite.", "The relaxed crystal is itself among the listed phases, one from Alexandria.", "DFT often gives a metal weak moments that the real one lacks, so this one's may not be real."]}, "run_times": {"relaxation_and_ground_state": ["The learned potential PET-OMat, first guess at the structure, which DFT may not use (7 atoms): 7 s on 4 vCPUs (AMD EPYC).", "r²SCAN single point, 6 runs (7 atoms): from 9 s (576 k-points, light settings) to 13 s (540 k-points, light settings) on 4 vCPUs, summing to 66 s.", "r²SCAN single point, 23 runs: from 8 s (7 atoms, 480 k-points, spin-polarised, light settings) to 32 s (7 atoms, 1,080 k-points, spin-polarised) on 16 vCPUs (AMD EPYC), summing to 6.7 min.", "r²SCAN relaxation, 6 runs: from 10 s (7 atoms, 432 k-points, 5 steps) to 28 s (14 atoms, 168 k-points, spin-polarised, 7 steps) on 16 vCPUs (AMD EPYC), summing to 2.0 min.", "r²SCAN single point with band energies (14 atoms, 576 k-points, bands at 327 k-points, spin-polarised): 44 s on 16 vCPUs (AMD EPYC).", "Together these used 2.6 vCPU-hours."]}}